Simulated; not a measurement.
{"formula": "LaY4Pd5", "space_group": "P4/mmm", "property": "plasma frequency and Fermi velocity", "method": {"name": "r²SCAN", "program": "The DFT code and BoltzTraP2 26.3.1", "known_error": "In our tests on 28 metals, its plasma frequencies missed the measured ones by 13% in the median and were mostly too high, most of all in the magnets Fe and FeSn, at 1.7 and 2.6 times the measured."}, "notes": ["BoltzTraP2 interpolated the bands from 1520 irreducible k-points. The sums over the Fermi surface are at 300 K, without spin–orbit coupling. The plasma frequency is Drude's, unscreened. All electrons are taken to have one mean free path λ, which isn't calculated. Correlations that make electrons heavier are left out."], "structure": {"cell": {"a": 3.519, "c": 17.771}, "sites": [["La", "1a", 0, 0, 0], ["Y", "2g", 0, 0, 0.2066], ["Y", "2g", 0, 0, 0.4024], ["Pd", "1d", 0.5, 0.5, 0.5], ["Pd", "2h", 0.5, 0.5, 0.1148], ["Pd", "2h", 0.5, 0.5, 0.3055]], "relaxed_in": "r²SCAN", "starting_structure": "a calculated one from the Alexandria database"}, "values": {"plasma_frequency_eV": 5.03, "rms_fermi_velocity_1e5_m_per_s": 5.88, "resistivity_times_mean_free_path_1e-16_ohm_m2": 12.0, "lowest_plasma_frequency_eV": 3.88, "highest_plasma_frequency_eV": 5.52, "resistivity_times_mean_free_path_along_best_axis_1e-16_ohm_m2": 10.0, "resistivity_times_mean_free_path_along_worst_axis_1e-16_ohm_m2": 20.2}, "ground_state": {"method": "r²SCAN", "program": "dft", "energy_above_hull_meV_per_atom": 43, "magnetic_order": "none"}, "notes_on_the_results": {"notes": ["The plasma frequency is 5.52 eV in the ab plane and 3.88 along c, with a root mean square of 5.03. On their own k-mesh, these sums have 0.62 states per eV and atom at the Fermi level.", "The resistivity times λ is 10.0 × 10⁻¹⁶ Ω m² in the ab plane and 20.2 along c, with a harmonic mean of 12.0."]}, "run_times": {"this_property": ["r²SCAN single point with band energies (10 atoms, 256 k-points, bands at 56 k-points): 35 s on 4 vCPUs (AMD EPYC).", "r²SCAN single point with band energies, 9 runs (10 atoms, 256 k-points): from 11 s (bands at 112 k-points) to 25 s (bands at 760 k-points) on 16 vCPUs (AMD EPYC), summing to 2.9 min.", "BoltzTraP2, band interpolation and Boltzmann transport, 5 runs (10 atoms): from 7 s (9 bands, 264 irreducible k-points) to 19 s (9 bands, 1,520 irreducible k-points) on 4 vCPUs (AMD EPYC), summing to 50 s.", "Together these used 52 vCPU-minutes."]}}